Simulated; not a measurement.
{"formula": "InP", "space_group": "P6_3mc", "property": "doping limits", "method": {"name": "r²SCAN+rVV10 supercells of the charged native defects, at one k-point, corrected for their size, and set against HSE06's band edges", "program": "VASP 6.6.1, with our DFT code for the band edges and the permittivity, and pydefect 0.10.1 for the correction", "known_error": "Where two crystals' limits differed by 0.75 eV or more, the one with the lower value had reached the higher measured carrier density in 26 of 26 p-type pairs, mostly against three oxides, and 36 of 47 n-type ones, and in wide gaps the limits can be too hopeful by 0.7 eV or more."}, "notes": ["The limits are from vacancies of In and P; interstitial In and P; the antisites P on In and In on P. Net charges are in brackets, with any spin. With its electrons paired, each is taken at its usual charges, or, if it has none, at growing charges of both signs, up to one that is too great for it, and beyond 4 only as far as its ions' full charges lead. Unpaired electrons are tried where one of those states has a level for them. A listed state needn't be the defect's stable one anywhere in the gap, and at a high charge may include carriers that the host traps beside it. The supercell has 48 atoms, and its images lie 10.8 Å apart. There, at one mean-value k-point, away from Γ, VASP relaxed 46 defect structures with PBEsol, and then, with r²SCAN+rVV10, each defect's best at each charge that it held. A relaxation stops, often at its first step in the second functional, once it is predicted to gain under 4 meV more in the first or 8 meV in the second, and that gain is counted. One that runs out of steps may have up to 50 meV left. The size correction (after Kumagai and Oba) uses a static permittivity of 11.8 to 12.5 by axis.", "A limit is the Fermi level at which the first of these native defects costs nothing, and says nothing of whether a dopant dissolves or is shallow.", "The remaining notes are on the crystal's structure and ground state.", "The gap in r²SCAN+rVV10 is typically 20 to 30% too narrow, by our tests."], "caution": "Some of these results are doubtful; see the notes after them.", "structure": {"cell": {"a": 4.155, "c": 6.82}, "sites": [["In", "2b", "1/3", "2/3", 0], ["P", "2b", "1/3", "2/3", 0.3745]], "relaxed_in": "r²SCAN+rVV10", "starting_structure": "a calculated one from the Open Quantum Materials Database"}, "values": {"host_band_gap_eV": 1.48, "p_type_limit_above_valence_band_eV": -0.54, "n_type_limit_below_conduction_band_eV": -0.74, "growth_for_these_limits": "the best for each doping"}, "ground_state": {"method": "r²SCAN+rVV10", "program": "our DFT code", "energy_above_hull_meV_per_atom": 0, "magnetic_order": "none"}, "notes_on_the_results": {"notes": ["Aligned by the mean electrostatic potential, HSE06's valence-band top lies 0.22 eV below r²SCAN+rVV10's, and its conduction-band bottom 0.12 eV above r²SCAN+rVV10's, whose gap is 1.13 eV with the supercell's settings. The chemical potentials are bounded by the crystal's competing phases, calculated in our DFT code with r²SCAN+rVV10 at 0 K. Any lower form of its own formula is ignored.", "p-type limit: −0.54 eV, counted from the valence-band top into the gap, and so inside the band. Only with the Fermi level there would P on In (2+) and interstitial In (3+) cost nothing. This is in the growth that favours p-type doping most, with chemical potentials, counted from the elements at 0 K, of −0.30 eV for In and −0.40 eV for P.", "In that growth, with the Fermi level at the valence-band top, the formation energies, in the order in which the donors would pin it, are 1.08 eV for P on In (2+), 1.62 eV for interstitial In (3+), 1.72 eV for the P vacancy (3+), 1.54 eV for interstitial In (2+, spin 1/2), 2.37 eV for interstitial P (3+), 1.81 eV for the P vacancy (2+, spin 1/2), 2.47 eV for interstitial P (2+, spin 1/2), 1.67 eV for the P vacancy (+), 1.79 eV for interstitial In (+), 1.88 eV for P on In (+, spin 1/2) and 2.48 eV for interstitial P (+). Where a defect costs more at a greater charge, by these energies it never takes that charge with the Fermi level in the gap. P on In (2+) has 4 P at 2.24 to 2.27 Å, where In had 4 P at 2.55 Å.", "n-type limit: −0.74 eV, counted from the conduction-band bottom into the gap, and so inside the band. Only with the Fermi level there would the P vacancy (3−) and the In vacancy (3−) cost nothing. This is in the growth that favours n-type doping most, with chemical potentials, counted from the elements at 0 K, of −0.07 eV for In and −0.62 eV for P.", "In that growth, with the Fermi level at the conduction-band bottom, the formation energies, in the order in which the acceptors would pin it, are 2.23 eV for the P vacancy (3−), 2.23 eV for the In vacancy (3−), 3.23 eV for the P vacancy (4−, spin 1/2), 1.66 eV for In on P (2−), 1.96 eV for the P vacancy (2−, spin 1/2), 2.92 eV for the In vacancy (2−, spin 1/2), 4.98 eV for interstitial P (3−), 1.74 eV for the P vacancy (−), 1.80 eV for In on P (−, spin 1/2), 4.72 eV for interstitial P (2−, spin 1/2) and 3.10 eV for interstitial P (−). Where a defect costs more at a greater charge, by these energies it never takes that charge with the Fermi level in the gap. Around the P vacancy (3−), one In atom nearby moves 1.2 Å towards the site, and then has 3 P at 2.85 to 3.00 Å and 3 In at 2.90 to 2.94 Å.", "A hole or an electron in a wide orbital that is made of a band's own states is taken to move with that band's edge from r²SCAN to HSE06. The formation energies above include that change, which is 0.22 eV for the In vacancy (2−, spin 1/2). Far inside a band, a charge state that wasn't calculated can form first. So may one that the defect doesn't hold at the band's edge. Such a limit can therefore be too hopeful, by up to about 1 eV.", "Another form of this crystal is 5 meV per atom lower, so this one may be unstable to a distortion that this supercell can't hold."]}, "run_times": {"this_property": ["Our DFT code, r²SCAN single point, 2 runs (4 atoms): 5 s (144 k-points) and 6 s (486 k-points) on 4 vCPUs (AMD EPYC).", "Our DFT code, r²SCAN single point with band energies, 3 runs (4 atoms): from 6 s (245 k-points, bands at 4 k-points) to 9 s (144 k-points, bands at 3 k-points) on 4 vCPUs, summing to 23 s.", "Our DFT code, HSE06 single point (4 atoms, 196 k-points): 13 s on 16 vCPUs (AMD EPYC).", "Our DFT code, r²SCAN DFPT Γ-point phonons, permittivity and Born charges with their ground state (4 atoms, 320 k-points, 847-point k-mesh for the density and further k-points of its own for the field's response): 73 s on 4 vCPUs (AMD EPYC).", "pydefect, finite-size charge corrections, 68 runs: 2 to 3 s each on 4 vCPUs, summing to 2.7 min.", "Its runs, timed or not, include those on the perfect crystal, and any on an element, but not those behind its hull of competing phases."]}}